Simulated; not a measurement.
{"formula": "LaAlO3", "space_group": "Pm-3m", "property": "barrier to an ion's migration", "of": {"ion": "La", "charge": 3, "mechanism": "interstitial", "path": "the easiest that leads in all three directions"}, "method": {"name": "r²SCAN in a supercell, on paths from nudged elastic bands in the learned potential PET-MAD", "program": "The DFT code, with UPET 0.3.1 and ASE 3.30 for the paths", "known_error": "For insulators' own interstitials we have compared only four barriers with measurements, and plain r²SCAN was 0.2 to 0.4 eV too low for F in three fluorites, and 0.06 for Ag in AgBr; the highest of those barriers is about 1.0 eV."}, "notes": ["The barrier is the least energy, above the lowest form of one isolated interstitial, at which the hops that were found join into one network in three directions. The energy to make the interstitial, its binding to other defects, and zero-point motion are left out.", "The potential's own values, the hops' lengths and the size corrections come from structures that the learned potential PET-MAD relaxed and DFT didn't. The potential was trained on r²SCAN, and has no notion of charge.", "Each energy has its own size correction, for the strain between the defect and its periodic copies, which the potential finds in a cell of 320 atoms.", "Fixed settings of the search for hops, unless a run says otherwise: BFGS relaxes the defect's forms to 0.015 eV/Å or for 150 steps, whichever comes first. A band starts with 5 to 9 images between its ends, and has springs of 1 eV/Å² and the improved tangent. FIRE moves it to 0.3 eV/Å or for 25 steps, and then, with its top image climbing and looser limits for the others, to 0.04 eV/Å or for 80 steps. A band that passes a resting place is split there. A top image that hasn't settled is then moved on its own, by BFGS. A hop is given up if its ends relax to other places, if over 0.12 eV/Å is left on its top image, or if an atom jumps over 2.2 Å between images. In a larger cell BFGS relaxes each form and saddle to 0.01 eV/Å or for 110 steps, with a saddle kept from moving along its band. Any band still running 120 minutes into the search is stopped, and so is any relaxation at 180 minutes.", "Fixed settings of DFT's correction of a hop: it takes up to 10 quasi-Newton steps, which start from the potential's force constants and move no atom over 0.2 Å. They end once the next is predicted to change the energy by under 0.02 eV, or 0.06 after the last that is allowed, and that change is added. A saddle whose first forces reach 0.15 eV/Å (rms) is also tested by a step off it, if any step is left.", "The remaining notes are on the crystal's structure and ground state.", "A measured crystal that otherwise matches it is reported with a distortion to a lower symmetry, which the calculated one lacks.", "The gap in r²SCAN is typically 20 to 30% too narrow, by our tests."], "caution": "Some of these results are doubtful; see the notes after them.", "values": {"barrier_in_all_three_directions_eV": 2.0, "hops_calculated_in_DFT": [{"between": "two like forms of the interstitial", "only_turns_in_place": true, "atoms_move_by_Å": [1.76, 1.75], "saddle_above_the_lowest_form_eV": 2.0}], "neighbours_of_the_ion_that_moves_farthest": {"at_the_limiting_saddle": "3 O at 2.02 to 2.30 Å, 4 more O at 2.46 to 2.61 Å and 2 Al at 2.73 Å", "nearest_other_atom_there": "La at 2.57 Å", "nearest_O_there_had_they_not_moved": "1.44 to 2.27 Å"}, "size_correction_in_the_barrier_eV": 0.0, "by_the_learned_potential_alone": {"barrier_in_all_three_directions_eV": 1.65, "energies_along_the_limiting_hop_without_size_correction_eV": [0.0, 0.85, 1.64, 1.4, 0.94, 0.5, 0.03], "limiting_hop_bows_by_Å": 0.3}}, "structure": {"cell": {"a": 3.787}, "sites": [["La", "1a", 0, 0, 0], ["Al", "1b", 0.5, 0.5, 0.5], ["O", "3c", 0, 0.5, 0.5]], "relaxed_in": "r²SCAN", "starting_structure": "a calculated one from the Materials Project"}, "ground_state": {"method": "r²SCAN", "program": "dft", "energy_above_hull_meV_per_atom": 0, "magnetic_order": "none"}, "notes_on_the_results": {"notes": ["The supercell has 80 atoms and repeats every 10.7 Å, with the crystal's lattice held. The interstitial is made by adding La³⁺, against a uniform background charge, so no polaron goes with it. A real interstitial may take a lower charge than that.", "In PET-MAD the perfect supercell is slightly unstable: relaxed from small random shifts, its atoms end up to 0.13 Å from their sites, and its energy falls by 0.9 meV per atom, or 0.07 eV in all. The hops are those of the distorted supercell, with one of each kind standing for the rest, though sites that should be alike differ by 0.03 eV.", "As the potential relaxes it, without DFT, the interstitial is a pair of La atoms 2.49 Å apart, in place of one on a site of La.", "The path also needs 1 other kind of hop, with a lower saddle, which this calculation left to the potential.", "On the potential's interstitial and saddle, r²SCAN found forces of 0.63 eV/Å (rms). Relaxing them in r²SCAN moved atoms by up to 0.12 Å. That took 2 steps for the interstitial and 2 steps for the saddle.", "The easiest path, which crosses the crystal along ⟨100⟩, or along a like direction in a separate row, takes 1.09 eV, by a calculation that rests partly on structures which only the potential relaxed.", "In the supercell the potential has 0.85 eV for the saddle that limits its own easiest path, and on the same structures, with no atom moved, a second potential, PET-OMat, has 0.68 eV.", "The search follows a limited number of forms and hops, and can miss a lower path. Of 3 candidate hops, 2 were followed to a saddle."]}, "run_times": {"this_property": ["The learned potential PET-MAD, relaxations and nudged elastic bands for an interstitial's hops (81 atoms, at least 2 paths, minima and saddles relaxed again with 321 atoms): 5.2 min on 16 vCPUs (Intel Xeon).", "The learned potential PET-MAD, finite-difference Hessian to precondition DFT's steps, 2 runs (81 atoms): 1.8 to 2.3 min each on 4 vCPUs (AMD EPYC).", "r²SCAN single point, 7 runs (81 atoms, 1 k-point, charged cell): 18 to 23 s each on 4 vCPUs (AMD EPYC), summing to 2.3 min.", "Together these used 1.8 vCPU-hours."]}}